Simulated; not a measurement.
{"material": "amorphous Mg₀.₆Ti₀.₄O₁.₄ on GaN", "family": "amorphous insulators on GaN and silicon carbide", "design": {"channel": "GaN", "host": "Mg", "guest": "Ti", "share": 0.4, "nitrogen": 0}, "what": "one cell of amorphous Mg₀.₆Ti₀.₄O₁.₄", "formula": "Mg30Ti20O70", "method": "Quenched from the melt with the learned potential PET-MAD, which also gave the vibrations, and relaxed with its cell in r²SCAN (our DFT code). The gap with vibrations is from one snapshot, so its difference from the gap at rest is noisy. A gap is at Γ. It passes over one filled level for every 20 anions, and up to as many empty ones that are spread over fewer than ten atoms. The optical permittivity is from r²SCAN in VASP.", "check_against_measurements": {"summary": "Barriers for holes were compared with 18 photoemission values from three groups, mostly of simple oxides on GaN. A change of insulator within one group's values was 0.63 eV off, against 1.03 eV for predicting no change, but among the metal oxides alone it was hardly better than predicting no change. Barriers for electrons failed the same check (1.6 eV off, no better than no change), and oxynitrides, the interface's own dipole and the other properties are unchecked.", "properties": {"barrier for holes": {"bar": "missed, with an error in a change of 0.63 eV, where 0.5 was allowed and predicting no change gives 1.03", "least_change_taken_as_resolved": "0.65 eV"}}, "failed": {"barrier for electrons": "an error in a change of 1.63 eV, against a bar of 0.50 and 1.60 for predicting no change"}}, "known_limit": "Against 12 measured cases on GaN and SiC, ten of this method's conduction edges were within about 0.8 eV, as often high as low. MgO's was about 3 eV too low, and that of an oxide of Al and Ti 1.5 eV too high. So a change in the barrier for electrons between insulators was no better than predicting none.", "caveats": ["By our own rule, a cell is partly crystallised if its cations' strongest Bragg peak is over half a perfect crystal's. Glassy ones have 0.15 to 0.4 of it, and some lie between.", "The hybrid's gaps of these glasses can miss those of real films by about 2 eV either way. Silica's is 9.9 eV against a measured 8.9 (Afanas'ev and Stesmans, 2000), and MgO's barriers on GaN are 2.3 eV for holes and 0.1 for electrons, against a measured 1.2 and 2.8 (Supardan and colleagues, 2019)."], "quench_ps": 14.4, "partly_crystallised": false, "density_g_cm3": 3.235, "optical_permittivity_zz": 3.64, "gap_ev": {"r2scan": 3.831, "hse06": 5.128, "dielectric_dependent_pbe0": 6.156, "dielectric_dependent_pbe0_with_vibrations": 5.844}, "cations": {"Mg": {"anions_around": 4.9, "median_bond_angstrom": 2.045}, "Ti": {"anions_around": 5.0, "median_bond_angstrom": 1.888}}, "largest_force_left_ev_angstrom": 0.029, "structure_from_learned_potential": {"lattice_angstrom": [[11.283, 0.0, 0.0], [0.0, 11.283, 0.0], [0.0, 0.0, 11.283]], "sites_fractional": [["Ti", 0.7875, 0.1297, 0.1068], ["Mg", 0.0363, 0.1438, 0.237], ["Ti", 0.8898, 0.5058, 0.0323], ["Mg", 0.5083, 0.2556, 0.7811], ["Ti", 0.667, 0.7823, 0.4844], ["O", 0.6734, 0.2875, 0.8247], ["O", 0.6082, 0.4965, 0.1386], ["O", 0.5176, 0.6693, 0.7931], ["O", 0.3336, 0.2631, 0.7412], ["Mg", 0.5942, 0.8822, 0.0724], ["O", 0.086, 0.4912, 0.237], ["Mg", 0.0976, 0.8989, 0.3659], ["O", 0.1179, 0.2477, 0.6158], ["O", 0.7784, 0.4552, 0.9262], ["Ti", 0.9539, 0.6698, 0.767], ["Mg", 0.4767, 0.5795, 0.4414], ["O", 0.329, 0.1228, 0.0678], ["Mg", 0.2065, 0.6266, 0.6778], ["O", 0.8994, 0.8239, 0.7439], ["Ti", 0.1788, 0.3821, 0.1651], ["O", 0.4268, 0.8946, 0.0018], ["O", 0.033, 0.4603, 0.9808], ["O", 0.524, 0.1258, 0.9074], ["O", 0.5403, 0.1679, 0.6125], ["O", 0.994, 0.8498, 0.214], ["O", 0.8794, 0.6304, 0.1411], ["Ti", 0.3297, 0.3977, 0.6252], ["O", 0.4906, 0.7141, 0.1434], ["Ti", 0.4301, 0.9958, 0.8814], ["O", 0.2699, 0.5179, 0.5326], ["O", 0.0967, 0.6987, 0.3641], ["O", 0.0474, 0.6806, 0.6067], ["Mg", 0.1551, 0.5879, 0.966], ["O", 0.4633, 0.9615, 0.469], ["O", 0.1645, 0.7385, 0.0784], ["O", 0.4873, 0.4202, 0.6474], ["O", 0.7237, 0.7899, 0.1678], ["O", 0.6455, 0.1669, 0.3825], ["Mg", 0.8098, 0.5112, 0.5381], ["Ti", 0.5661, 0.0328, 0.3433], ["O", 0.2615, 0.4563, 0.0369], ["Ti", 0.623, 0.6533, 0.199], ["Ti", 0.1893, 0.1082, 0.9972], ["Mg", 0.9564, 0.1762, 0.6522], ["Mg", 0.2201, 0.5712, 0.3689], ["Ti", 0.9729, 0.6949, 0.4698], ["Mg", 0.0384, 0.6715, 0.2058], ["Mg", 0.5998, 0.3207, 0.5261], ["Ti", 0.1961, 0.1595, 0.7254], ["O", 0.8637, 0.0816, 0.2479], ["O", 0.921, 0.2911, 0.7775], ["O", 0.9188, 0.8854, 0.9994], ["O", 0.7927, 0.6855, 0.5089], ["Mg", 0.1966, 0.9139, 0.6588], ["O", 0.1547, 0.2299, 0.8773], ["O", 0.3206, 0.4636, 0.26], ["Mg", 0.4651, 0.5134, 0.8001], ["Mg", 0.3405, 0.8005, 0.1261], ["O", 0.7871, 0.0294, 0.7708], ["O", 0.2878, 0.0619, 0.6129], ["O", 0.7384, 0.3742, 0.6113], ["O", 0.2833, 0.0452, 0.8403], ["Mg", 0.43, 0.459, 0.1028], ["Mg", 0.1473, 0.2228, 0.4428], ["O", 0.1046, 0.974, 0.9354], ["Mg", 0.716, 0.1294, 0.8868], ["Mg", 0.9992, 0.2876, 0.9431], ["O", 0.3552, 0.6831, 0.3736], ["O", 0.8671, 0.5401, 0.709], ["O", 0.9382, 0.5331, 0.4216], ["O", 0.4116, 0.1374, 0.3542], ["Ti", 0.9182, 0.4106, 0.3087], ["O", 0.5142, 0.4052, 0.3982], ["Ti", 0.4631, 0.7772, 0.6998], ["O", 0.8945, 0.6535, 0.9239], ["Mg", 0.8395, 0.9009, 0.2875], ["Mg", 0.2725, 0.0729, 0.2521], ["O", 0.3035, 0.7767, 0.7006], ["Ti", 0.3863, 0.3217, 0.3249], ["Ti", 0.3481, 0.8372, 0.4125], ["O", 0.5179, 0.7274, 0.5483], ["O", 0.5205, 0.9195, 0.7642], ["Mg", 0.823, 0.1868, 0.3957], ["O", 0.2171, 0.8623, 0.4932], ["Mg", 0.6901, 0.0666, 0.6232], ["Mg", 0.8844, 0.9335, 0.5966], ["O", 0.2895, 0.4902, 0.7664], ["Mg", 0.506, 0.1568, 0.0886], ["O", 0.9882, 0.2734, 0.3596], ["Mg", 0.6392, 0.3764, 0.9869], ["O", 0.3294, 0.2753, 0.4994], ["O", 0.1051, 0.6555, 0.8193], ["O", 0.7054, 0.0201, 0.0322], ["O", 0.6923, 0.7945, 0.939], ["Mg", 0.6347, 0.3528, 0.2531], ["O", 0.1331, 0.0238, 0.1398], ["O", 0.2261, 0.2673, 0.2817], ["Mg", 0.2895, 0.3597, 0.8894], ["O", 0.9387, 0.86, 0.4461], ["O", 0.6801, 0.9052, 0.372], ["O", 0.6157, 0.6494, 0.3563], ["O", 0.8824, 0.1625, 0.9837], ["Ti", 0.072, 0.8851, 0.072], ["O", 0.7013, 0.887, 0.6048], ["O", 0.4658, 0.3003, 0.1865], ["Mg", 0.7164, 0.8658, 0.7822], ["O", 0.8776, 0.3887, 0.1513], ["O", 0.0603, 0.0347, 0.7041], ["Mg", 0.9504, 0.9751, 0.8436], ["O", 0.5419, 0.0144, 0.1913], ["O", 0.3036, 0.8961, 0.2686], ["O", 0.1299, 0.0696, 0.3662], ["Ti", 0.4065, 0.119, 0.5259], ["O", 0.8444, 0.103, 0.5449], ["Ti", 0.8195, 0.7624, 0.0255], ["Ti", 0.7982, 0.3878, 0.7646], ["O", 0.4712, 0.3971, 0.9282], ["O", 0.6706, 0.2463, 0.105], ["O", 0.1021, 0.2471, 0.0935], ["O", 0.7717, 0.369, 0.3656]]}, "structure_after_r2scan": {"lattice_angstrom": [[11.331, 0.048, -0.234], [0.048, 11.12, -0.099], [-0.234, -0.099, 11.438]], "sites_fractional": [["Ti", 0.7983, 0.1516, 0.1123], ["Mg", 0.053, 0.1502, 0.2491], ["Ti", 0.8874, 0.5129, 0.0368], ["Mg", 0.5071, 0.2462, 0.782], ["Ti", 0.6702, 0.7972, 0.4704], ["O", 0.6695, 0.2898, 0.8249], ["O", 0.6127, 0.4899, 0.1494], ["O", 0.5281, 0.6397, 0.7955], ["O", 0.3335, 0.2355, 0.7633], ["Mg", 0.5999, 0.9067, 0.0533], ["O", 0.0834, 0.496, 0.2426], ["Mg", 0.1037, 0.8936, 0.3781], ["O", 0.1412, 0.256, 0.6253], ["O", 0.7731, 0.4624, 0.9279], ["Ti", 0.9468, 0.6754, 0.765], ["Mg", 0.4951, 0.5826, 0.4336], ["O", 0.3282, 0.1611, 0.02], ["Mg", 0.1918, 0.6138, 0.6833], ["O", 0.8987, 0.8333, 0.7394], ["Ti", 0.1797, 0.3837, 0.1775], ["O", 0.4289, 0.8854, 0.9926], ["O", 0.0227, 0.461, 0.9781], ["O", 0.5311, 0.1053, 0.9019], ["O", 0.5457, 0.1663, 0.6121], ["O", 0.0011, 0.8698, 0.2212], ["O", 0.8915, 0.6505, 0.1292], ["Ti", 0.291, 0.3717, 0.6434], ["O", 0.438, 0.6512, 0.1239], ["Ti", 0.4297, 0.9783, 0.8673], ["O", 0.2276, 0.4913, 0.5544], ["O", 0.0923, 0.7038, 0.3689], ["O", 0.0454, 0.6934, 0.609], ["Mg", 0.1629, 0.5389, 0.928], ["O", 0.4825, 0.9516, 0.4606], ["O", 0.1616, 0.7565, 0.085], ["O", 0.4539, 0.4028, 0.6723], ["O", 0.6823, 0.7648, 0.1237], ["O", 0.6566, 0.1683, 0.3506], ["Mg", 0.8057, 0.507, 0.5274], ["Ti", 0.5714, 0.035, 0.3252], ["O", 0.2559, 0.4371, 0.0472], ["Ti", 0.5898, 0.6496, 0.1826], ["Ti", 0.1747, 0.1257, 0.0167], ["Mg", 0.9708, 0.2013, 0.65], ["Mg", 0.207, 0.5636, 0.391], ["Ti", 0.9701, 0.7017, 0.4718], ["Mg", 0.0475, 0.6822, 0.2031], ["Mg", 0.5631, 0.3392, 0.5578], ["Ti", 0.198, 0.1356, 0.7365], ["O", 0.8808, 0.1043, 0.2522], ["O", 0.9132, 0.3069, 0.771], ["O", 0.9232, 0.8848, 0.9983], ["O", 0.7898, 0.6897, 0.4882], ["Mg", 0.2335, 0.8967, 0.6556], ["O", 0.142, 0.2198, 0.8744], ["O", 0.3092, 0.4571, 0.278], ["Mg", 0.4408, 0.4996, 0.8169], ["Mg", 0.3363, 0.7941, 0.1123], ["O", 0.7886, 0.0415, 0.7698], ["O", 0.2911, 0.0617, 0.5999], ["O", 0.7167, 0.389, 0.6138], ["O", 0.2796, 0.9945, 0.8037], ["Mg", 0.4248, 0.4656, 0.1106], ["Mg", 0.1622, 0.2198, 0.4536], ["O", 0.0989, 0.9944, 0.9452], ["Mg", 0.7178, 0.1305, 0.8929], ["Mg", 0.9919, 0.2922, 0.9324], ["O", 0.3488, 0.6619, 0.4021], ["O", 0.8617, 0.5469, 0.6996], ["O", 0.9475, 0.5347, 0.4319], ["O", 0.4198, 0.133, 0.3572], ["Ti", 0.9286, 0.4182, 0.3128], ["O", 0.5184, 0.4079, 0.4063], ["Ti", 0.4738, 0.7455, 0.6986], ["O", 0.8749, 0.6591, 0.91], ["Mg", 0.8606, 0.9328, 0.3033], ["Mg", 0.2792, 0.056, 0.2768], ["O", 0.3142, 0.741, 0.6915], ["Ti", 0.3875, 0.3178, 0.3317], ["Ti", 0.3647, 0.8221, 0.4116], ["O", 0.5407, 0.7187, 0.5519], ["O", 0.5157, 0.8991, 0.7526], ["Mg", 0.8284, 0.202, 0.3963], ["O", 0.2394, 0.8617, 0.4889], ["Mg", 0.7068, 0.0896, 0.6205], ["Mg", 0.9048, 0.9535, 0.601], ["O", 0.2647, 0.471, 0.7939], ["Mg", 0.5006, 0.1708, 0.0777], ["O", 0.0044, 0.2839, 0.368], ["Mg", 0.6397, 0.3843, 0.992], ["O", 0.3391, 0.2712, 0.5033], ["O", 0.0967, 0.6533, 0.8216], ["O", 0.7257, 0.0262, 0.0537], ["O", 0.6941, 0.8312, 0.9155], ["Mg", 0.6359, 0.3456, 0.2639], ["O", 0.1585, 0.0288, 0.1503], ["O", 0.2298, 0.2529, 0.2807], ["Mg", 0.303, 0.3178, 0.9171], ["O", 0.945, 0.8726, 0.4521], ["O", 0.6928, 0.9122, 0.349], ["O", 0.5897, 0.685, 0.3375], ["O", 0.8774, 0.1761, 0.9812], ["Ti", 0.0718, 0.8948, 0.0793], ["O", 0.7126, 0.9074, 0.5855], ["O", 0.4631, 0.3022, 0.1963], ["Mg", 0.7204, 0.8782, 0.7583], ["O", 0.8755, 0.3989, 0.1562], ["O", 0.0528, 0.0433, 0.7002], ["Mg", 0.9485, 0.9812, 0.8466], ["O", 0.5287, 0.0225, 0.1752], ["O", 0.3264, 0.8796, 0.2676], ["O", 0.1383, 0.0644, 0.3775], ["Ti", 0.416, 0.1053, 0.5239], ["O", 0.8551, 0.1239, 0.5446], ["Ti", 0.8097, 0.77, 0.0071], ["Ti", 0.7846, 0.3993, 0.765], ["O", 0.4689, 0.387, 0.9452], ["O", 0.6662, 0.2515, 0.1018], ["O", 0.0917, 0.2511, 0.0988], ["O", 0.7825, 0.3797, 0.3701]]}, "run_times": ["r²SCAN and HSE06 on the channel's crystal in our DFT code (4 atoms): 11 s on 16 vCPUs (Intel Xeon).", "melt, quench and vibrations of the glass with PET-MAD, 6 runs (120 atoms): 4,976 to 8,808 s each on 4 vCPUs (AMD EPYC).", "r²SCAN relaxation of the glass in our DFT code, 6 runs (120 atoms): 245 to 860 s each on 16 vCPUs (AMD EPYC, Intel Xeon).", "levels of the glass in our DFT code, once with HSE06 and twice with dielectric-dependent PBE0, 6 runs (120 atoms): 356 to 1,437 s each on 16 vCPUs (AMD EPYC, Intel Xeon).", "melt and quench of the insulator on the channel with PET-MAD, 10 runs (297 atoms): 1,451 to 3,775 s each on 16 vCPUs (AMD EPYC).", "r²SCAN relaxation of the stack in our DFT code, 10 runs (387 atoms): 356 to 854 s each on 16 vCPUs (Intel Xeon)."]}